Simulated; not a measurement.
{"material": "amorphous Si₀.₆Ge₀.₄O₂ on monolayer MoS₂", "family": "amorphous insulators on monolayer channels", "design": {"channel": "MoS2", "host": "Si", "guest": "Ge", "share": 0.4, "nitrogen": 0}, "what": "one periodic stack of amorphous Si₀.₆Ge₀.₄O₂ and monolayer MoS₂, with two interfaces", "formula": "Mo12Ge17H8O88S24Si25", "method": "A stack is periodic, with one perfect trigonal prismatic sheet of 12 formula units between the two faces of a film of the insulator. The film was melted and quenched alone by the learned potential PET-MAD, with every mass set to 25 u, and four hydrogens on each face, which extra anions balance (two H₂O in an oxide). Restraints kept it within 21 Å, the anions apart, and each hydrogen on an anion near its face. That potential, with D3's dispersion, laid the sheet on the film and set the stack's height. Then r²SCAN+rVV10 relaxed its atoms for up to about eight steps at Γ, and r²SCAN at one other k-point lined up the sheet and the film's middle by the potentials at their atoms. The insulator's edges are medians over 6 cells of the glass alone, which PET-MAD quenched and r²SCAN relaxed. They are from PBE0 with 1/ε∞ of exact exchange, in one snapshot of PET-MAD's zero-point and 300 K vibrations. The sheet is cut from the 2H crystal, as r²SCAN+rVV10 relaxes that. Its edges are the free sheet's in HSE06, each moved as spin–orbit coupling moves r²SCAN's. The code is our DFT code, but for the crystal, the spin–orbit shifts and the glass's ε∞, which are VASP's.", "check_against_measurements": {"summary": "This method failed its check, against 20 barriers for holes by photoemission on MoS₂ and WS₂ of one or more layers. A change of insulator was 1.31 eV off (root mean square), where 0.5 was allowed and predicting no change gives 1.28. The values were 1.0 eV off, and the worst, one each of TiO₂ and ZnO, 2.5 eV. Three changes of channel on silica were 0.95 eV off, against 0.57. Six conduction edges by internal photoemission were from 0.4 eV too low to 1.4 eV too high. These figures are from before hydrogen was tethered to the anions in the melt. The channel's gap, which the barrier for electrons subtracts, is unchecked, as are the density, the permittivity and the bonds.", "properties": {}}, "caveats": ["The barriers rest on the dipoles of the film's faces, which the potential and the assumed amount of hydrogen set, and the standard errors leave that out. The potential feels no long-range field, and nothing keeps a film unpolarised. So a stack's barriers are for the film's middle, between faces whose own can differ by 2 eV. An insulator that is grown on a sheet may meet it quite differently, and its screening of the sheet's gap isn't included.", "A stack has a gap if r²SCAN gives it over 0.3 eV at its one k-point. The others are averaged in, and the mean is unsound if they are the majority.", "By our own rule, a cell is partly crystallised if its cations' strongest Bragg peak is over half a perfect crystal's. Glassy ones have 0.15 to 0.4 of it, and some lie between.", "The hybrid's gaps of these glasses can miss those of real films by about 2 eV either way. Silica's is 9.9 eV against a measured 8.9 (Afanas'ev and Stesmans, 2000).", "The quick quench leaves defects in some films, such as molecules of water, or silicon with under four anions."], "against_photoemission": "This very pair wasn't compared. In the check's SiO₂ on monolayer MoS₂, the insulator's conduction edge over the channel's valence edge is 1.41 eV above one group's measured value. In the check's SiO₂ on multilayer MoS₂, the insulator's conduction edge over the channel's valence edge is 0.97 eV above one group's measured value. This design may miss by another amount.", "this_stack": {"electron_barrier_ev": 2.805, "hole_barrier_ev": 3.649, "r2scan_gap_at_one_k_point_ev": 2.133}, "mean_of_all_stacks": {"electron_barrier_ev": 2.723, "hole_barrier_ev": 3.731, "percent_with_a_gap": 62.5}, "partly_crystallised": false, "strongest_bragg_peak_of_the_cations": 0.205, "closest_pair_across_without_hydrogen": {"atoms": "S–O", "angstrom": 2.92}, "hydrogens_on_no_anion": 0, "oxygens_with_two_or_more_hydrogens": 0, "silicons_with_under_four_anions": 0, "quench_ps": 14.7, "structure_from_learned_potential": {"lattice_angstrom": [[11.0, 0.0, 0.0], [-5.5, 9.526, 0.0], [0.0, 0.0, 28.341]], "sites_fractional": [["Mo", 0.1687, 0.682, 0.051], ["S", 0.8348, 0.349, 0.9958], ["S", 0.8349, 0.3489, 0.1054], ["Mo", 0.3351, 0.0158, 0.0506], ["S", 0.0023, 0.6822, 0.9963], ["S", 0.0012, 0.6826, 0.1057], ["Mo", 0.1691, 0.1831, 0.0504], ["S", 0.8339, 0.8497, 0.9968], ["S", 0.8357, 0.8523, 0.1048], ["Mo", 0.3347, 0.5156, 0.0506], ["S", 0.0024, 0.1834, 0.9956], ["S", 0.0025, 0.1837, 0.1052], ["Mo", 0.5008, 0.8488, 0.0508], ["S", 0.1686, 0.5163, 0.9959], ["S", 0.1683, 0.5156, 0.1056], ["Mo", 0.501, 0.3486, 0.0502], ["S", 0.1687, 0.0161, 0.9958], ["S", 0.169, 0.0171, 0.1054], ["Mo", 0.6672, 0.6823, 0.0509], ["S", 0.3349, 0.3495, 0.9955], ["S", 0.3354, 0.3495, 0.1053], ["Mo", 0.8346, 0.0175, 0.0504], ["S", 0.5012, 0.6826, 0.9959], ["S", 0.5009, 0.6826, 0.1058], ["Mo", 0.6676, 0.1824, 0.0506], ["S", 0.3344, 0.8485, 0.996], ["S", 0.335, 0.8496, 0.1056], ["Mo", 0.8345, 0.5152, 0.0507], ["S", 0.5012, 0.182, 0.9955], ["S", 0.5014, 0.1829, 0.1053], ["Mo", 0.0022, 0.8499, 0.0507], ["S", 0.6685, 0.5164, 0.9957], ["S", 0.667, 0.5145, 0.1053], ["Mo", 0.0021, 0.3497, 0.0505], ["S", 0.6668, 0.0157, 0.9957], ["S", 0.6675, 0.0162, 0.1055], ["O", 0.042, 0.6168, 0.4675], ["O", 0.9551, 0.8247, 0.9121], ["Si", 0.4596, 0.2544, 0.3398], ["Si", 0.3898, 0.8542, 0.7391], ["O", 0.7506, 0.1308, 0.5561], ["Ge", 0.6969, 0.4591, 0.2851], ["Ge", 0.189, 0.0147, 0.3766], ["O", 0.0997, 0.2579, 0.2937], ["O", 0.8037, 0.7495, 0.8272], ["Ge", 0.8871, 0.5535, 0.5067], ["O", 0.2495, 0.4164, 0.7366], ["O", 0.4618, 0.3875, 0.7665], ["O", 0.505, 0.6324, 0.3851], ["O", 0.9826, 0.4156, 0.3053], ["O", 0.2394, 0.4238, 0.363], ["Ge", 0.8754, 0.2548, 0.4075], ["O", 0.1056, 0.6773, 0.2716], ["Si", 0.1689, 0.7459, 0.5549], ["O", 0.3236, 0.4522, 0.5544], ["O", 0.1693, 0.0915, 0.6158], ["Si", 0.1363, 0.1209, 0.8088], ["Si", 0.9988, 0.4433, 0.8299], ["O", 0.5475, 0.3598, 0.3824], ["O", 0.7887, 0.867, 0.7283], ["O", 0.4867, 0.6674, 0.4923], ["O", 0.6163, 0.5558, 0.2759], ["O", 0.5815, 0.5779, 0.5905], ["O", 0.7844, 0.7433, 0.3746], ["Si", 0.3765, 0.3919, 0.7201], ["O", 0.7626, 0.7119, 0.1939], ["O", 0.3232, 0.9123, 0.8449], ["Si", 0.3558, 0.0385, 0.8061], ["Si", 0.1678, 0.9718, 0.4886], ["O", 0.9327, 0.0841, 0.634], ["O", 0.2787, 0.1318, 0.5042], ["O", 0.2033, 0.8259, 0.6055], ["O", 0.5032, 0.3743, 0.5243], ["O", 0.4593, 0.1952, 0.8258], ["Si", 0.1182, 0.5503, 0.4384], ["O", 0.8339, 0.4795, 0.248], ["Si", 0.875, 0.8306, 0.5313], ["O", 0.8982, 0.3471, 0.8723], ["O", 0.2069, 0.0285, 0.7926], ["O", 0.5516, 0.929, 0.5004], ["O", 0.5147, 0.9796, 0.2821], ["O", 0.7167, 0.0722, 0.6881], ["O", 0.0092, 0.6252, 0.5565], ["O", 0.7457, 0.8598, 0.523], ["Ge", 0.3626, 0.9242, 0.6334], ["O", 0.8663, 0.8102, 0.2853], ["O", 0.7721, 0.4891, 0.4526], ["O", 0.4858, 0.128, 0.5487], ["O", 0.2639, 0.2644, 0.8317], ["Si", 0.8951, 0.6893, 0.8015], ["Si", 0.4309, 0.3283, 0.8203], ["Si", 0.9519, 0.2528, 0.305], ["Ge", 0.8817, 0.8845, 0.8698], ["O", 0.8923, 0.187, 0.4595], ["O", 0.0493, 0.3604, 0.7968], ["O", 0.5254, 0.4475, 0.8582], ["O", 0.0605, 0.8611, 0.3479], ["O", 0.8118, 0.5189, 0.8143], ["O", 0.6782, 0.8533, 0.4351], ["Ge", 0.3202, 0.578, 0.5182], ["O", 0.5014, 0.9325, 0.6013], ["O", 0.2796, 0.6893, 0.5478], ["O", 0.1935, 0.4852, 0.4734], ["O", 0.0463, 0.7614, 0.8274], ["O", 0.9877, 0.2921, 0.7059], ["O", 0.4758, 0.5186, 0.6861], ["O", 0.1878, 0.9571, 0.4324], ["Si", 0.8608, 0.2972, 0.5642], ["Si", 0.0874, 0.3063, 0.749], ["Si", 0.3185, 0.1812, 0.642], ["O", 0.9989, 0.9041, 0.6746], ["O", 0.3473, 0.8317, 0.6846], ["O", 0.1352, 0.5839, 0.8521], ["O", 0.0088, 0.9371, 0.4982], ["Ge", 0.6492, 0.3368, 0.4273], ["Si", 0.9635, 0.5415, 0.2871], ["O", 0.3674, 0.6982, 0.3138], ["Ge", 0.8767, 0.1907, 0.6605], ["O", 0.0724, 0.156, 0.7629], ["O", 0.4113, 0.3149, 0.6093], ["O", 0.5312, 0.8442, 0.745], ["O", 0.7167, 0.2473, 0.395], ["Si", 0.8671, 0.7894, 0.7046], ["O", 0.0125, 0.043, 0.8469], ["O", 0.8689, 0.5904, 0.3249], ["Ge", 0.0513, 0.2395, 0.4978], ["O", 0.9264, 0.8759, 0.5854], ["Ge", 0.5346, 0.8389, 0.2976], ["O", 0.3602, 0.0883, 0.3524], ["Ge", 0.6625, 0.8979, 0.7022], ["O", 0.5838, 0.2868, 0.2995], ["Ge", 0.6063, 0.6345, 0.6485], ["Ge", 0.3407, 0.6047, 0.3679], ["O", 0.6091, 0.7942, 0.6511], ["Si", 0.2119, 0.284, 0.3357], ["O", 0.91, 0.4831, 0.7906], ["Si", 0.4554, 0.4318, 0.5691], ["Ge", 0.7144, 0.7276, 0.2505], ["O", 0.147, 0.1486, 0.3713], ["O", 0.0089, 0.4301, 0.4036], ["O", 0.8015, 0.3847, 0.5353], ["Si", 0.6163, 0.8285, 0.4888], ["O", 0.8332, 0.1622, 0.2653], ["O", 0.2503, 0.6609, 0.4043], ["O", 0.7643, 0.6591, 0.6708], ["O", 0.3087, 0.2422, 0.6931], ["O", 0.3583, 0.3044, 0.3149], ["O", 0.8679, 0.3103, 0.6225], ["O", 0.2593, 0.7296, 0.7689], ["O", 0.8961, 0.1799, 0.3552], ["O", 0.6016, 0.7929, 0.248], ["O", 0.206, 0.8673, 0.5154], ["O", 0.0104, 0.3254, 0.5448], ["O", 0.4179, 0.0047, 0.7596], ["O", 0.6557, 0.8745, 0.3428], ["Ge", 0.5717, 0.0311, 0.5501], ["O", 0.9175, 0.7254, 0.7466], ["Si", 0.4482, 0.2121, 0.5101], ["Si", 0.0053, 0.9889, 0.6268], ["O", 0.5169, 0.2059, 0.4608], ["O", 0.3927, 0.0887, 0.6502], ["Ge", 0.1969, 0.7453, 0.8237], ["Si", 0.6567, 0.7761, 0.3857], ["O", 0.7535, 0.9139, 0.8939], ["O", 0.823, 0.6712, 0.5169], ["Si", 0.8982, 0.7605, 0.3357], ["H", 0.6065, 0.0611, 0.2766], ["H", 0.8624, 0.1746, 0.2328], ["H", 0.854, 0.72, 0.1925], ["H", 0.1945, 0.693, 0.2844], ["H", 0.8156, 0.3548, 0.8775], ["H", 0.5964, 0.538, 0.8468], ["H", 0.0129, 0.7955, 0.8954], ["H", 0.779, 0.0108, 0.8895]]}, "structure_after_r2scan": {"lattice_angstrom": [[11.0, 0.0, 0.0], [-5.5, 9.526, 0.0], [0.0, 0.0, 28.341]], "sites_fractional": [["Mo", 0.1531, 0.7046, 0.054], ["S", 0.8194, 0.372, 0.9981], ["S", 0.8188, 0.371, 0.1083], ["Mo", 0.3191, 0.038, 0.0532], ["S", 0.9869, 0.7045, 0.9992], ["S", 0.9854, 0.7048, 0.1088], ["Mo", 0.1526, 0.2048, 0.0531], ["S", 0.8192, 0.8721, 0.9987], ["S", 0.8189, 0.8738, 0.1079], ["Mo", 0.3194, 0.5382, 0.0533], ["S", 0.9862, 0.2054, 0.9979], ["S", 0.986, 0.2051, 0.1083], ["Mo", 0.4861, 0.8715, 0.0533], ["S", 0.1529, 0.5389, 0.9983], ["S", 0.1529, 0.5375, 0.1087], ["Mo", 0.4856, 0.3711, 0.0526], ["S", 0.152, 0.0376, 0.9981], ["S", 0.1528, 0.0387, 0.1084], ["Mo", 0.6526, 0.705, 0.0534], ["S", 0.3188, 0.3716, 0.9978], ["S", 0.3196, 0.3712, 0.1081], ["Mo", 0.8191, 0.0391, 0.053], ["S", 0.4861, 0.7049, 0.9981], ["S", 0.4861, 0.7048, 0.1085], ["Mo", 0.6522, 0.2047, 0.053], ["S", 0.3187, 0.8706, 0.9984], ["S", 0.3201, 0.8722, 0.1086], ["Mo", 0.8188, 0.5379, 0.0535], ["S", 0.4853, 0.204, 0.9977], ["S", 0.4859, 0.2051, 0.1081], ["Mo", 0.9857, 0.8719, 0.0535], ["S", 0.6532, 0.5389, 0.9979], ["S", 0.6506, 0.5364, 0.1078], ["Mo", 0.9863, 0.3719, 0.0533], ["S", 0.652, 0.0379, 0.9979], ["S", 0.6526, 0.0387, 0.1083], ["O", 0.0492, 0.613, 0.4656], ["O", 0.9374, 0.8218, 0.9136], ["Si", 0.4664, 0.2475, 0.3386], ["Si", 0.3932, 0.8527, 0.7398], ["O", 0.7556, 0.1237, 0.5539], ["Ge", 0.7036, 0.4508, 0.285], ["Ge", 0.1979, 0.0077, 0.3769], ["O", 0.1048, 0.2483, 0.2934], ["O", 0.797, 0.7396, 0.8265], ["Ge", 0.8944, 0.5479, 0.5052], ["O", 0.2504, 0.4089, 0.735], ["O", 0.4609, 0.3793, 0.766], ["O", 0.5121, 0.6234, 0.3842], ["O", 0.99, 0.4077, 0.3047], ["O", 0.2462, 0.4147, 0.3627], ["Ge", 0.8818, 0.2501, 0.4066], ["O", 0.1123, 0.6708, 0.2719], ["Si", 0.1747, 0.7389, 0.5549], ["O", 0.3286, 0.4476, 0.5536], ["O", 0.1716, 0.0864, 0.6148], ["Si", 0.1339, 0.113, 0.8069], ["Si", 0.001, 0.4389, 0.8284], ["O", 0.5568, 0.3568, 0.3801], ["O", 0.7901, 0.8629, 0.7277], ["O", 0.492, 0.6606, 0.491], ["O", 0.6268, 0.5507, 0.2754], ["O", 0.5852, 0.5734, 0.5901], ["O", 0.7917, 0.7344, 0.3753], ["Si", 0.3777, 0.3842, 0.7194], ["O", 0.7839, 0.7094, 0.1945], ["O", 0.3206, 0.9083, 0.8449], ["Si", 0.3562, 0.035, 0.8063], ["Si", 0.1741, 0.967, 0.4888], ["O", 0.9323, 0.0763, 0.6323], ["O", 0.2845, 0.1271, 0.5043], ["O", 0.2076, 0.8161, 0.6059], ["O", 0.5095, 0.3712, 0.5234], ["O", 0.4568, 0.1909, 0.8268], ["Si", 0.1258, 0.5458, 0.437], ["O", 0.8415, 0.4724, 0.2484], ["Si", 0.8809, 0.8249, 0.5306], ["O", 0.9024, 0.3352, 0.8697], ["O", 0.2079, 0.0236, 0.7907], ["O", 0.5561, 0.922, 0.4992], ["O", 0.5199, 0.9676, 0.2814], ["O", 0.7169, 0.0651, 0.6868], ["O", 0.0166, 0.6145, 0.555], ["O", 0.7504, 0.8523, 0.522], ["Ge", 0.3679, 0.9191, 0.6328], ["O", 0.8776, 0.8044, 0.2868], ["O", 0.7804, 0.4855, 0.4509], ["O", 0.4944, 0.125, 0.5468], ["O", 0.2593, 0.257, 0.8303], ["Si", 0.8934, 0.6844, 0.8015], ["Si", 0.4274, 0.3226, 0.8201], ["Si", 0.9577, 0.2446, 0.3044], ["Ge", 0.8723, 0.8791, 0.8678], ["O", 0.8979, 0.1822, 0.4588], ["O", 0.0506, 0.3569, 0.7946], ["O", 0.5176, 0.4449, 0.8576], ["O", 0.0695, 0.8514, 0.3494], ["O", 0.8128, 0.5138, 0.8132], ["O", 0.6833, 0.8467, 0.4341], ["Ge", 0.3262, 0.5731, 0.5172], ["O", 0.506, 0.928, 0.6], ["O", 0.2887, 0.6865, 0.5468], ["O", 0.1999, 0.4809, 0.4725], ["O", 0.0431, 0.7581, 0.8285], ["O", 0.9897, 0.2868, 0.7038], ["O", 0.4782, 0.5108, 0.6854], ["O", 0.1978, 0.9526, 0.4329], ["Si", 0.864, 0.2903, 0.5626], ["Si", 0.0881, 0.3001, 0.7474], ["Si", 0.3212, 0.1755, 0.6409], ["O", 0.0017, 0.9004, 0.6743], ["O", 0.3567, 0.8319, 0.6847], ["O", 0.1346, 0.5807, 0.851], ["O", 0.0146, 0.9325, 0.4975], ["Ge", 0.6559, 0.3336, 0.4259], ["Si", 0.9709, 0.5343, 0.2872], ["O", 0.3766, 0.6876, 0.3123], ["Ge", 0.8769, 0.1829, 0.6594], ["O", 0.0706, 0.1486, 0.7609], ["O", 0.415, 0.3083, 0.6079], ["O", 0.5342, 0.8413, 0.7462], ["O", 0.7231, 0.2428, 0.3943], ["Si", 0.8699, 0.7861, 0.7045], ["O", 0.0086, 0.0329, 0.8443], ["O", 0.8773, 0.5825, 0.3255], ["Ge", 0.0555, 0.2329, 0.4973], ["O", 0.9311, 0.8695, 0.5847], ["Ge", 0.5442, 0.8293, 0.2965], ["O", 0.3687, 0.0823, 0.3525], ["Ge", 0.6616, 0.8912, 0.7022], ["O", 0.5889, 0.2778, 0.298], ["Ge", 0.6084, 0.6287, 0.6485], ["Ge", 0.3482, 0.5958, 0.3667], ["O", 0.6055, 0.7855, 0.6515], ["Si", 0.2177, 0.2749, 0.335], ["O", 0.9133, 0.4814, 0.7896], ["Si", 0.4605, 0.4271, 0.5684], ["Ge", 0.7292, 0.7228, 0.2504], ["O", 0.1538, 0.1397, 0.3707], ["O", 0.0164, 0.4247, 0.4024], ["O", 0.806, 0.3777, 0.5328], ["Si", 0.6215, 0.8219, 0.4878], ["O", 0.8384, 0.1537, 0.265], ["O", 0.2582, 0.6541, 0.4026], ["O", 0.7674, 0.656, 0.6704], ["O", 0.3107, 0.235, 0.692], ["O", 0.3635, 0.2954, 0.3136], ["O", 0.8681, 0.3016, 0.6208], ["O", 0.2591, 0.7292, 0.7685], ["O", 0.9013, 0.173, 0.3549], ["O", 0.6156, 0.7877, 0.2473], ["O", 0.2102, 0.8617, 0.5161], ["O", 0.0146, 0.3202, 0.5435], ["O", 0.423, 0.0032, 0.7604], ["O", 0.6648, 0.8656, 0.3419], ["Ge", 0.5767, 0.0251, 0.5488], ["O", 0.9206, 0.724, 0.7467], ["Si", 0.4544, 0.2091, 0.509], ["Si", 0.0078, 0.9834, 0.6262], ["O", 0.5204, 0.2042, 0.4589], ["O", 0.3965, 0.0837, 0.6482], ["Ge", 0.1937, 0.7425, 0.8232], ["Si", 0.6638, 0.7675, 0.3851], ["O", 0.7434, 0.9109, 0.8894], ["O", 0.8319, 0.6662, 0.5163], ["Si", 0.9071, 0.7519, 0.3369], ["H", 0.61, 0.0503, 0.2748], ["H", 0.8642, 0.1655, 0.2322], ["H", 0.8783, 0.7243, 0.1937], ["H", 0.2027, 0.6855, 0.2826], ["H", 0.8497, 0.3647, 0.8889], ["H", 0.5917, 0.5338, 0.8461], ["H", 0.0017, 0.7957, 0.8999], ["H", 0.7586, 0.0013, 0.8792]]}, "definitions": "The barrier for holes is the channel's valence edge less the insulator's, and that for electrons is the insulator's conduction edge less the channel's. By our own rule, the glass's valence edge passes over one filled level for every 20 anions, which in oxides usually puts it 0.2 to 0.7 eV under the highest, and with nitrogen can put it further. Its conduction edge passes over up to as many empty levels that are spread over fewer than ten atoms.", "run_times": ["r²SCAN and HSE06 on the channel in our DFT code, 2 runs (3 to 12 atoms): 8 to 30 s each on 16 vCPUs (AMD EPYC, Intel Xeon).", "melt, quench and vibrations of the glass with PET-MAD, 6 runs (114 atoms): 1,279 to 2,424 s each on 4 vCPUs (AMD EPYC, Intel Xeon).", "r²SCAN relaxation of the glass in our DFT code, 6 runs (114 atoms): 92 to 279 s each on 16 vCPUs (AMD EPYC, Intel Xeon).", "levels of the glass in our DFT code, once with HSE06 and twice with dielectric-dependent PBE0, 6 runs (114 atoms): 265 to 495 s each on 16 vCPUs (AMD EPYC, Intel Xeon).", "melt and quench of the film with PET-MAD, 16 runs (138 atoms): 881 to 2,428 s each on 4 vCPUs (AMD EPYC, Intel Xeon).", "relaxation of the sheet on the film with PET-MAD and D3, 16 runs (174 atoms): 375 to 649 s each on 4 vCPUs (AMD EPYC, Intel Xeon).", "r²SCAN+rVV10 relaxation of the stack in our DFT code, 16 runs (174 atoms): 62 to 186 s each on 16 vCPUs (AMD EPYC, Intel Xeon)."]}